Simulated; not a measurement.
{"formula": "C12H12N4O7", "space_group": "P2_1", "property": "refractive index and optical absorption", "method": {"name": "r²SCAN+rVV10 by independent particles, moved to HSE06's gap, without excitons, local fields, phonons or spin–orbit coupling", "program": "dft", "known_error": "In our tests on three crystals of molecules or rare-gas atoms the refractive index was 6 to 9% too high, partly because their relaxed cells are denser than the measured ones."}, "notes": ["Local fields, which are strong in a molecule or a molecular ion, would lower the index most along its bonds, and can halve the birefringence, though they hardly changed a carbonate's.", "The onsets rest on HSE06's gap, which is too narrow in such crystals, and leave out excitons, which lower a real edge and so take back much of that error, or reverse it. In our two tests, that gap lay 0.3 and 0.4 eV above the measured edge of absorption.", "Coordinates of k are in the reciprocal axes of the conventional cell.", "The remaining notes are on the crystal's structure and ground state.", "In a crystal of molecules, the gap in r²SCAN+rVV10 was typically 35 to 45% narrower than by G₀W₀ in our tests."], "caution": "The crystal's structure or ground state is in some doubt; see the notes after the results.", "structure": {"cell": {"a": 7.54, "b": 6.126, "c": 13.946, "beta": 92.6}, "sites": [["C", "2a", 0.0309, 0, 0.1874], ["C", "2a", 0.0329, 0.8957, 0.2801], ["C", "2a", 0.1109, 0.1993, 0.1722], ["C", "2a", 0.1321, 0.012, 0.3554], ["C", "2a", 0.1571, 0.9149, 0.4519], ["C", "2a", 0.1955, 0.3056, 0.249], ["C", "2a", 0.2073, 0.2125, 0.3401], ["C", "2a", 0.3652, 0.761, 0.8394], ["C", "2a", 0.3624, 0.6184, 0.6916], ["C", "2a", 0.3866, 0.8072, 0.9437], ["C", "2a", 0.3809, 0.4861, 0.6037], ["C", "2a", 0.4171, 0.5799, 0.7868], ["H", "2a", -0.0156, 0.1853, 0.5983], ["H", "2a", 0.1048, 0.2719, 0.1013], ["H", "2a", 0.2191, 0.0441, 0.7882], ["H", "2a", 0.2483, 0.9025, 0.6263], ["H", "2a", 0.2771, 0.296, 0.3989], ["H", "2a", 0.3284, 0.6766, 0.9852], ["H", "2a", 0.2516, 0.4294, 0.5757], ["H", "2a", 0.3225, 0.9599, 0.9619], ["H", "2a", 0.4402, 0.5813, 0.5472], ["H", "2a", 0.4868, 0.4374, 0.814], ["H", "2a", 0.5277, 0.8164, 0.9653], ["H", "2a", 0.4635, 0.3446, 0.62], ["O", "2a", 0.0149, 0.4648, 0.9755], ["O", "2a", 0.0403, 0.2138, 0.7033], ["O", "2a", 0.0801, 0.7256, 0.4656], ["O", "2a", 0.1661, 0.2546, 0.8856], ["O", "2a", 0.2456, 1.0046, 0.5168], ["O", "2a", 0.272, 0.593, 0.1529], ["O", "2a", 0.3634, 0.5965, 0.3025], ["N", "2a", 0.0544, 0.3987, 0.8961], ["N", "2a", 0.2847, 0.9001, 0.777], ["N", "2a", 0.2802, 0.8127, 0.6885], ["N", "2a", 0.2817, 0.5111, 0.2337]], "relaxed_in": "r²SCAN+rVV10", "starting_structure": "a measured one from the Crystallography Open Database"}, "values": {"refractive_index_at_long_wavelengths": 1.84, "electronic_permittivity": 3.39, "refractive_index_at_589_nm": 1.95, "refractive_index_at_589_nm_by_polarisation": {"at 14° from a": 1.7, "at 17° from c": 2.06, "along b": 2.09}, "birefringence_at_long_wavelengths": 0.307, "birefringence_at_589_nm": 0.39, "abbe_number": 7.4, "onset_of_direct_absorption_at_1_per_μm_eV": 3.04, "onset_above_band_gap_eV": 0.0, "onset_of_direct_absorption_at_10_per_μm_eV": 3.09, "direct_absorption_at_589_nm_per_μm": 0, "efficiency_of_an_ideal_solar_cell_0.5_μm_thick_by_direct_absorption_percent": 4.1}, "ground_state": {"method": "r²SCAN+rVV10", "program": "dft", "energy_above_hull_meV_per_atom": 376, "magnetic_order": "none"}, "notes_on_the_results": {"notes": ["Every transition is moved up by 0.75 eV, which makes the least direct gap 3.04 eV, as in HSE06. That is also its band gap.", "The transition across r²SCAN+rVV10's least direct gap, at the zone-boundary point k = (0.5, 0, −0.5), is weak: its Kane energy 2|p|²/m is 0.23 eV, as a mean over polarisations. The first transition at that point whose mean Kane energy is 1 eV or more lies 0.05 eV higher. But absorption is strong just above that gap, so the transition across the least direct gap doesn't describe the edge.", "Some polarisation reaches 1 per μm at 3.04 eV, and at 3.14 eV all of them do, a spread of 0.10 eV. The first polarisation lies along b and the last at 33° from c, 90° apart.", "Up to 10 eV, the mean ε₂, smoothed by 0.1 eV, has 5 peaks, of which the lowest in energy and the most prominent are 3.6 at 3.3 eV, 2.9 at 5.4 eV, 4.3 at 6.2 eV and 1.8 at 7.8 eV.", "Sunlight (AM1.5G) offers 1.6 mA/cm² above the band gap of 3.04 eV, of which a film 500 nm thick on a mirror, with no reflection at its front, absorbs 1.6. With only the radiative loss of a perfect absorber with that gap, a film's efficiency would be 4.1%.", "The remaining notes are on the crystal's structure and ground state.", "Its volume ends 8% smaller and its cell's a ends 7% shorter than in the measured structure from which it began. The calculation leaves out thermal and zero-point expansion."]}, "run_times": {"this_property": ["HSE06 single point with band energies (70 atoms, 18 k-points, bands at 7 k-points): 1.8 min on 32 vCPUs (Intel Xeon).", "r²SCAN+rVV10 single point with independent-particle optics (70 atoms, 24 k-points, 283 bands, k·p interpolation between the k-points): 75 s on 16 vCPUs (Intel Xeon).", "r²SCAN+rVV10 single point with independent-particle optics (70 atoms, 24 k-points, 1 k-point for the optics, 89 empty bands): 64 s on 16 vCPUs (Intel Xeon).", "Together these used 95 vCPU-minutes."]}}